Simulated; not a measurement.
{"formula": "Pt3In2", "space_group": "P6_3/mmc", "property": "orbital make-up of the electronic states", "method": {"name": "r²SCAN, with Löwdin's projections of the states", "program": "our DFT code", "known_error": "In our tests on 61 crystals, our DFT code and VASP agreed within 0.05 eV on a centre and 1 point on a share nine times in ten, but another choice of orbitals often changes a share by 10 to 60% of itself, and typically moves a centre by 0.1 eV, or by 0.3 for an early metal's d and 0.7 for a metal's p."}, "notes": ["Our DFT code projects the states on free atoms' orbitals, made orthogonal by Löwdin's method, and our own script averages over energy, so counts and shares are approximate.", "A shell's centre is the mean energy of the middle 80% of its filled states, over all its element's atoms, and its marks are the means around their 10% and 90% points. Its count includes its share of the bonds, so a formally empty shell has one too.", "Energies are from the Fermi level, and states are counted down to −12 eV, or −17 for In 5s and In 5p. A shell may have gaps between its marks, so its centre is a mean and needn't be a level. Weight in a distant band can pull a mark far out, and the centre too.", "Densities of states are of both spins, and are converged to about 5%, except beside narrow peaks and in dips. Those at the Fermi level are averaged over about 0.1 eV, so beside a steep edge they take in its tail.", "The rest of the states lies in shells that aren't named, such as most elements' outer s, or in no orbital, as between the atoms. Most metals' empty p shells aren't projected on, so their neighbours' counts and shares take in part of that weight.", "These states are calculated without spin–orbit coupling, which would split In 5p and Pt 5d."], "structure": {"cell": {"a": 5.613, "c": 13.825}, "sites": [["Pt", "12k", 0.1657, 0.3314, 0.0905], ["In", "2b", 0, 0, 0.25], ["In", "2c", "1/3", "2/3", 0.25], ["In", "4f", "1/3", "2/3", 0.5824]], "relaxed_in": "r²SCAN", "starting_structure": "a calculated one from the Materials Project"}, "values": {"filled_shells": {"Pt 5d": {"electrons_per_atom": 9.0, "centre_eV": -3.16, "lower_mark_eV": -5.4, "upper_mark_eV": -1.2}, "In 5s": {"electrons_per_atom": 1.2, "centre_eV": -5.87, "lower_mark_eV": -8.6, "upper_mark_eV": -0.9}, "In 5p": {"electrons_per_atom": 1.9, "centre_eV": -3.99, "lower_mark_eV": -7.5, "upper_mark_eV": -0.9}}, "states_at_the_fermi_level_per_eV_per_atom": 0.14, "mean_states_per_eV_per_atom_in_ranges_from_the_fermi_level": {"−1.5 to 0 eV": 0.76, "−0.3 to 0 eV": 0.21, "0 to 0.3 eV": 0.15, "0 to 1.5 eV": 0.27}, "shares_at_the_fermi_level_percent": {"Pt 5d": 50, "In 5p": 26, "In 5s": 12, "the rest": 13}, "states_at_the_fermi_level_per_eV_per_atom_of_its_element": {"Pt 5d": 0.12, "In 5s": 0.041, "In 5p": 0.092}}, "ground_state": {"method": "r²SCAN", "program": "our DFT code", "energy_above_hull_meV_per_atom": 0, "magnetic_order": "none"}, "notes_on_the_results": {"notes": ["Within 1.5 eV of the Fermi level the density of states, per eV and atom and averaged over about 0.1 eV, is highest (1.61) at −1.40 eV. Within 1.5 eV of the Fermi level it is lowest (0.12) at +0.05 eV."]}, "run_times": {"this_property": ["Our DFT code, r²SCAN single point with density of states (20 atoms, 147 k-points, 980-point k-mesh for the density of states): 22 s on 16 vCPUs (AMD EPYC)."]}}